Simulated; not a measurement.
{"formula": "Pd2Te3", "space_group": "P-3m1", "property": "band gap", "method": {"name": "HSE06, without phonons or spin–orbit coupling", "program": "dft", "known_error": "In our tests HSE06 closed several narrow gaps, of up to 0.3 eV, and an optical one of 0.75 eV. A zero can also be false where the real crystal has a lower symmetry."}, "notes": ["The calculation keeps the crystal's symmetry, so it could miss a gap that needs orbitals or charges to order, or atoms to pair."], "caution": "The crystal's structure or ground state is in some doubt; see the notes after the results.", "values": {"band_gap_eV": 0.0, "band_gap_with_spin_orbit_eV": null}, "structure": {"cell": {"a": 4.097, "c": 15.978}, "sites": [["Pd", "1a", 0, 0, 0], ["Pd", "1b", 0, 0, 0.5], ["Pd", "2c", 0, 0, 0.1832], ["Te", "2d", "1/3", "2/3", 0.0926], ["Te", "2d", "1/3", "2/3", 0.4154], ["Te", "2d", "1/3", "2/3", 0.7331]], "relaxed_in": "r²SCAN+rVV10", "starting_structure": "a calculated one from the Open Quantum Materials Database"}, "ground_state": {"method": "r²SCAN+rVV10", "program": "dft", "energy_above_hull_meV_per_atom": 13, "band_gap_eV": 0.0, "band_gap_with_spin_orbit_eV": 0.0, "magnetic_order": "none"}, "notes_on_the_results": {"notes": ["HSE06 with spin–orbit coupling wasn't run, since so plain a metal would have no gap with it either.", "The remaining notes are on the crystal's structure and ground state.", "Only estimates put some other structures of this formula higher, so one may still be lower. They rest on stored DFT results in the DFT code's r²SCAN, shifted by a fit to the scale of the DFT code's r²SCAN+rVV10. Only the shift depends on structures that a learned potential relaxed."]}, "run_times": {"this_property": ["HSE06 single point with band energies (10 atoms, 98 k-points, bands at 8 k-points): 3.3 min on 16 vCPUs (AMD EPYC).", "HSE06 single point (10 atoms, 98 k-points): 58 s on 16 vCPUs (AMD EPYC).", "Together these used 69 vCPU-minutes."]}}